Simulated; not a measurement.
{"formula": "LaPdIn", "space_group": "P-62m", "property": "thermal expansion", "method": {"name": "the quasi-harmonic approximation to first order (Grüneisen's relation), by finite displacements in r²SCAN", "program": "The DFT code for the forces and stresses, with our own scripts for the phonons and their sums", "known_error": "In our test of r²SCAN on 24 metals, mostly elements, the mean coefficient near 300 K was typically 10% from the measured one, and nine in ten were within 27%, while along an axis r²SCAN and PBEsol differed by up to 7 × 10⁻⁶/K in seven metals, and by 17 in a layered one."}, "notes": ["The phonons are frozen waves at 2 special wavevectors, in supercells of up to 18 atoms, with the crystal pulled and pushed by up to 0.8%.", "The modes and the stiffness are kept as at 0 K, so above 300 K a real crystal's coefficient usually rises further than these do.", "The full quasi-harmonic approximation, which lets the crystal soften as it swells, is no surer than the first order. Here the full approximation takes each frequency as a straight line in the strain. In our test on seven cubic crystals, a fifth to a third of its rise over the first-order value came from that simplification.", "In our test, a finer set of wavevectors typically moved the Grüneisen parameter of a group of modes by under 0.1, but by up to 0.4, and its mean frequency by up to 6%.", "The listed modes are at the volume of 0 K, and their Grüneisen parameters are for pressure from all sides. A single mode's is less sure than a group's, above all at a low frequency.", "In a metal the axes are much less sure than their mean.", "Left out are defects, melting and other changes of phase, and any anharmonicity beyond the modes' shift with strain.", "A mean coefficient is over the directions, and at one temperature unless a range is named. The bulk moduli are Reuss's bound. Those at 0 and 300 K are the static lattice's at those temperatures' volumes, so they have only the softening that comes from swelling. The modes are grouped by frequency, and their Grüneisen parameters are weighted by heat capacity. Those, the thermal pressures and any compliances are at the volume of 0 K with zero-point motion, and the mean coefficient is the thermal pressure over three times the modulus there."], "caution": "Some of these results are doubtful; see the notes after them.", "values": {"mean_linear_expansion_at_300_K_1e-6_per_K": 14.4, "expansion_by_axis_at_300_K_1e-6_per_K": {"a": 18.2, "b": 18.2, "c": 7.0}, "thermal_pressure_by_axis_at_300_K_MPa_per_K": {"a": 3.4, "b": 3.4, "c": 3.3}, "compliances_at_0_K_per_TPa": {"S11 + S12": 16.2, "S13": -11.2, "S33": 25.1}, "mean_linear_expansion_by_temperature_1e-6_per_K": {"100 K": 12.4, "200 K": 14.1, "300 K": 14.4, "400 K": 14.6, "500 K": 14.7, "700 K": 14.8, "1000 K": 14.8, "1300 K": null}, "mean_linear_expansion_from_300_to_1000_K_1e-6_per_K": 14.7, "fully_quasi_harmonic_expansion_at_300_K_1e-6_per_K": 15.5, "electrons_part_of_expansion_1e-6_per_K": 0.1, "mean_gruneisen_parameter_at_300_K": 2.0, "mean_frequency_by_third_of_the_modes_cm-1": {"lowest": 64, "middle": 92, "highest": 128}, "gruneisen_parameter_by_third_of_the_modes": {"lowest": 1.6, "middle": 2.3, "highest": 2.2}, "part_of_mean_expansion_by_third_of_the_modes_1e-6_per_K": {"lowest": 3.9, "middle": 5.4, "highest": 5.0}, "thermal_pressure_at_300_K_MPa_per_K": 3.4, "zero_point_swelling_percent_of_volume": 0.31, "volume_at_300_K_Å3_per_atom": 24.54, "density_at_300_K_g_per_cm3": 8.12, "static_bulk_modulus_GPa": 79, "bulk_modulus_at_0_K_GPa": 79, "bulk_modulus_at_300_K_GPa": 77, "heat_capacity_at_constant_pressure_at_300_K_J_per_K_mol_atoms": 25.6, "specific_heat_at_300_K_J_per_g_K": 0.213, "electrons_part_of_heat_capacity_J_per_K_mol_atoms": 0.5, "calculated_wavevectors": [{"at": "M", "percent_of_zone": 50.0, "modes_as_cm-1_and_gruneisen_parameter": [[41, 1.9], [44, 1.4], [50, 1.9], [56, 1.7], [64, 2.2], [73, 2.3], [73, 2.1], [77, 2.1], [79, 2.5], [82, 2.5], [84, 1.7], [88, 2.8], [91, 2.0], [93, 2.6], [96, 2.2], [97, 2.1], [101, 2.3], [107, 2.2], [109, 2.3], [112, 2.0], [117, 2.2], [118, 2.1], [122, 1.9], [132, 2.1], [136, 2.1], [139, 2.2], [155, 2.3]]}, {"at": "L", "percent_of_zone": 50.0, "modes_as_cm-1_and_gruneisen_parameter": [[52, 0.3], [52, 0.6], [66, 1.1], [67, 1.6], [67, 1.4], [71, 1.6], [75, 1.4], [76, 2.4], [77, 1.0], [79, 2.9], [81, 1.4], [83, 2.5], [87, 3.4], [92, 1.8], [94, 2.0], [95, 2.3], [103, 2.3], [105, 2.5], [108, 2.4], [108, 2.5], [121, 2.2], [128, 2.0], [128, 2.3], [132, 1.9], [134, 2.0], [139, 2.1], [167, 2.1]]}]}, "structure": {"cell": {"a": 7.789, "c": 4.147}, "sites": [["La", "3f", 0.4146, 0, 0], ["Pd", "1a", 0, 0, 0], ["Pd", "2d", "1/3", "2/3", 0.5], ["In", "3g", 0.7552, 0, 0.5]], "relaxed_in": "r²SCAN", "starting_structure": "a calculated one from the Open Quantum Materials Database"}, "ground_state": {"method": "r²SCAN", "program": "dft", "energy_above_hull_meV_per_atom": 0, "magnetic_order": "none"}, "notes_on_the_results": {"notes": ["The wavevectors were chosen by the learned potentials PET-MAD and PET-OMat, which give 18.5 and 14.3 × 10⁻⁶/K for the mean coefficient at 300 K, on structures that the potentials relaxed and DFT didn't. To judge by them, this set may miss the mean coefficient by 0.2 × 10⁻⁶/K, and an axis by 1.8.", "By 1300 K its length along an axis has changed by over 1.7%, beyond which this first-order theory isn't trusted. At face value, and if the crystal stays solid, its mean coefficient is 14.9 × 10⁻⁶/K at 1300 K, which isn't counted as a result.", "No mode at these wavevectors has a negative Grüneisen parameter.", "In DFT the crystal has no imaginary mode at the wavevectors that were calculated for these numbers, near the volume that zero-point motion gives it. The electrons are smeared by 0.25 eV, which can hide an instability that comes from states near the Fermi level. The crystal is stable throughout the zone in the learned potentials PET-MAD and PET-OMat, on structures that the potentials relaxed and DFT didn't.", "A separate calculation of its harmonic spectrum, by frozen waves, found no imaginary mode at its own wavevectors."]}, "run_times": {"this_property": ["The learned potential PET-MAD, relaxation, and quasi-harmonic phonons in supercells (9-atom unit cell): 1.7 min on 4 vCPUs (AMD EPYC).", "The learned potential PET-OMat, relaxation, and quasi-harmonic phonons in supercells (9-atom unit cell): 75 s on 4 vCPUs (AMD EPYC).", "r²SCAN single point, 14 runs (9 atoms, 396 k-points): 29 to 37 s each on 4 vCPUs (AMD EPYC), summing to 7.8 min.", "r²SCAN single point, 68 runs (18 atoms): from 20 s to 38 s (both of those: 72 k-points) on 16 vCPUs (AMD EPYC), summing to 33 min.", "Together these used 9.6 vCPU-hours."]}}